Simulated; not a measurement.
{"formula": "CoInCl6", "space_group": "C2", "property": "refractive index and optical absorption", "method": {"name": "r²SCAN+U+rVV10 by independent particles, moved to HSE06's gap, without excitons, local fields, phonons or spin–orbit coupling", "program": "dft"}, "notes": ["Local fields would lower the index and the absorption most for light polarised perpendicular to its layers. In our tests on four layered semiconductors, that index less the one within the layers was 0.2 to 0.6 too high, so a large birefringence may be half the real one, and a small one many times too small or of the wrong sign.", "The onsets share the error of HSE06's gap. In our tests on eight compounds of Cr, Fe, Co or Ni without moments, HSE06's gap was always wider than the measured one, by 0.5 to 2.3 eV, about as much as it lay above plain r²SCAN's.", "Coordinates of k are in the reciprocal axes of the conventional cell.", "The remaining notes are on the crystal's structure and ground state.", "In a compound of low-spin Fe, Co or Ni without moments, the gap in r²SCAN+U+rVV10 can be too wide as well as too narrow."], "caution": "Some of these results are doubtful; see the notes after them.", "values": {"refractive_index_at_long_wavelengths": 1.98, "electronic_permittivity": 3.93, "refractive_index_at_589_nm": 2.06, "refractive_index_at_589_nm_by_polarisation": {"nearly perpendicular to the ab plane": 2.02, "at 6° from a": 2.08, "along b": 2.08}, "birefringence_at_long_wavelengths": 0.056, "birefringence_at_589_nm": 0.064, "abbe_number": 16, "onset_of_direct_absorption_at_1_per_μm_eV": 3.66, "onset_above_band_gap_eV": 0.21, "onset_of_direct_absorption_at_10_per_μm_eV": 3.77, "direct_absorption_at_589_nm_per_μm": 0, "efficiency_of_an_ideal_solar_cell_0.5_μm_thick_by_direct_absorption_percent": 0.7}, "structure": {"cell": {"a": 6.122, "b": 10.575, "c": 6.083, "beta": 109.16}, "sites": [["Co", "2a", 0, 0, 0], ["In", "2a", 0, 0.3331, 0], ["Cl", "4c", 0.221, 0.1506, 0.2352], ["Cl", "4c", 0.2251, 0.9987, 0.7708], ["Cl", "4c", 0.2275, 0.851, 0.2334]], "relaxed_in": "r²SCAN+U+rVV10 (U = 2.3 eV on Co)", "starting_structure": "a calculated one from the Open Quantum Materials Database"}, "ground_state": {"method": "r²SCAN+U+rVV10", "program": "dft", "energy_above_hull_meV_per_atom": 58, "magnetic_order": "none"}, "notes_on_the_results": {"notes": ["The shift to HSE06's gap, of 1.16 eV, is probably set by d or f levels. It would then be false for the other transitions, and this spectrum far from the real one.", "Every transition is moved up by 1.16 eV, which makes the least direct gap 3.63 eV, as in HSE06. The band gap in HSE06 is 3.45 eV, and without phonons nothing is absorbed between the two.", "The transition across r²SCAN+U+rVV10's least direct gap, at the zone-boundary point k = (0.5, 0.5, −0.5), is forbidden or nearly so: its Kane energy 2|p|²/m is under 0.01 eV. The first transition at that point whose mean Kane energy is 1 eV or more lies 2.18 eV higher.", "The polarisations' onsets lie close together: their spread, from where one reaches 1 per μm to where all do, is 0.07 eV.", "Up to 11 eV, the mean ε₂, smoothed by 0.1 eV, has 6 peaks, of which the lowest in energy and the most prominent are 3.8 at 4.0 eV, 4.7 at 6.2 eV, 4.0 at 7.4 eV and 4.1 at 9.5 eV.", "If this gap lies between the filled and the empty d levels of Co, HSE06 may overstate it, since in pyrite it sets such levels over 1 eV farther apart than GW does (Zhang and Jiang, 2021, Front. Chem. 9, 747972). The onsets would then be too high, and the index too low."], "on_the_method": {"known_error": "In our test on pyrite, in which so large a shift was set by d levels, this method put the edge of absorption over 1 eV too high."}}, "run_times": {"this_property": ["HSE06 single point with band energies (8 atoms, 60 k-points, bands at 6 k-points): 24 s on 16 vCPUs (Intel Xeon).", "r²SCAN+U+rVV10 single point with independent-particle optics (8 atoms, 6×6×6 k-mesh, 76 bands, k·p interpolation between the k-points): 2.2 min on 4 vCPUs (Intel Xeon).", "r²SCAN+U+rVV10 single point with independent-particle optics (8 atoms, 6×6×6 k-mesh, 1 k-point for the optics, 20 empty bands): 1.7 min on 4 vCPUs (Intel Xeon).", "Together these used 22 vCPU-minutes."]}}